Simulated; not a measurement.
{"formula": "InGaP2", "space_group": "P-4m2", "property": "point defect", "of": {"defect": "interstitial P"}, "method": {"name": "HSE06 supercell at one k-point, with the atoms relaxed from where r²SCAN left them after a search in PBEsol, and corrected for its size, with r²SCAN's changes of energy in a larger supercell of 96 atoms", "program": "VASP 6.6.1, with our DFT code for the band gap and the permittivities, and pydefect 0.10.1 for the correction", "known_error": "This sort of defect wasn't checked systematically, but donors' levels deeper than 0.1 eV were 0.3 eV from measured ones on average, and anion vacancies' 0.5 eV; those tests had no larger supercell and no relaxation in the hybrid."}, "notes": ["Charges from +3 to −3 were calculated, in a supercell of 48 atoms whose images lie 10.6 Å apart. There, at one mean-value k-point, away from Γ, VASP relaxed 36 defect structures with PBEsol, and then, with r²SCAN, the best at each charge that the defect held. A relaxation stops, often at its first step in the second functional, once it is predicted to gain under 4 meV more in the first or 8 meV in the second, and that gain is counted. One that runs out of steps may have up to 50 meV left. The size correction (after Kumagai and Oba) uses a static permittivity of 12.2 to 12.3 by axis.", "Each charge's spin was chosen in PBEsol, at a k-point that splits degenerate levels, so a higher one may be the true one. Only its likeliest places were calculated, so a lower one may have been missed. Only the nearest neighbours are listed, so longer bonds may be left out.", "The remaining notes are on the crystal's structure and ground state.", "The gap in r²SCAN is typically 20 to 30% too narrow, by our tests."], "caution": "Some of these results are doubtful; see the notes after them.", "structure": {"cell": {"a": 4.002, "c": 5.718}, "sites": [["In", "1a", 0, 0, 0], ["Ga", "1c", 0.5, 0.5, 0.5], ["P", "2g", 0, 0.5, 0.2714]], "relaxed_in": "r²SCAN", "starting_structure": "an ordered model of a disordered alloy, made by putting other elements into a structure from the Materials Project or the Crystallography Open Database and relaxing it with the learned potential PET-OMat"}, "values": {"host_band_gap_eV": 1.76, "stable_charges": [1, 0, -1], "transition_levels": [{"charges": "+1/0", "above_valence_band_eV": 1.01, "below_conduction_band_eV": 0.76}, {"charges": "0/-1", "above_valence_band_eV": 1.2, "below_conduction_band_eV": 0.56}], "capture_of_a_carrier": {"charge_before": 0, "captures": "hole", "zero_phonon_line_eV": 1.01, "relaxation_energy_eV": 0.79, "mean_phonon_energy_meV": null, "huang_rhys_factor": null, "classical_barrier_to_nonradiative_capture_eV": null, "emission_peak_if_radiative_eV": null, "emission_width_at_300_K_eV": null}}, "ground_state": {"method": "r²SCAN", "program": "our DFT code", "energy_above_hull_meV_per_atom": 29, "magnetic_order": "none"}, "notes_on_the_results": {"notes": ["VASP then relaxed the perfect cell and eight of the defect's structures in HSE06, on the same lattice. The perfect cell's atoms moved by up to 0.01 Å, which gained 0.00 eV, and the defect's structures were given the same moves beforehand. The valence-band top is the perfect cell's highest level, moved by r²SCAN's step from its k-point to the true top. The gap of 1.76 eV is HSE06's by our DFT code on r²SCAN's structure, plus the 0.01 eV by which relaxing widened it at the cell's k-point.", "With r²SCAN, VASP also relaxed the states that are stable or nearly so in a larger supercell, of 96 atoms whose images lie 14.0 Å apart, and corrected them likewise. That changed their energies by −0.02 eV at +1, 0.00 eV at 0 and −0.11 eV at −1. HSE06 wasn't run in that cell, and its energies at those charges are given the same changes. A still larger cell might move a level by up to as much again, either way.", "As the Fermi level rises through the gap, the defect's charge goes from +1 to 0, then −1. (+1/0) lies 1.01 eV above the valence-band top and 0.76 eV below the conduction-band bottom. (0/−1) lies 1.20 eV above the valence-band top and 0.56 eV below the conduction-band bottom.", "Counting from the valence-band top, the study from r²SCAN's energies, in HSE06's gap of 1.75 eV on r²SCAN's structure, has (+1/0) at 0.87 eV; (0/−1) at 1.16 eV.", "At a charge of −1, it has 1 Ga at 2.24 Å, 1 P at 2.26 Å and 2 In at 2.61 Å, and one P atom has moved 1.2 Å away from it. At a charge of 0, with one unpaired electron and 72% of the atoms' spin on two P, it has 1 P at 2.14 Å and 1 Ga at 2.28 Å, and one P atom has moved 1.2 Å away from it. At a charge of +1, it has 2 P at 2.19 to 2.22 Å and 1 Ga at 2.24 Å, and one Ga atom has moved 1.0 Å away from it.", "At a charge of +3 it can rearrange, but the best such structure that was found misses being stable by 0.19 eV where it comes nearest: it has 4 P at 2.29 Å.", "The defect's own relaxation in HSE06 gained 0.01 eV at +3, 0.01 eV at +2, 0.01 eV at +1, 0.01 eV at 0, 0.01 eV at −1, 0.01 eV at −2 and 0.01 eV at −3.", "At a charge of 0 the defect can capture a hole from the valence-band top, which frees 1.01 eV. The atoms then rearrange, by 30.0 amu^½ Å in mass-weighted distance, and give 0.79 eV to phonons, so the emission peaks at 0.21 eV. Of that relaxation, 0.06 eV is the correction for the cell's size, mostly for the ions' polarisation beyond it. The motion and its forces are only those within the cell. An atom moves by 1.5 Å or more, so that distance is too long if a like site lies nearer. By the forces that set off that motion, the phonons' mean energy is 17 meV, and so the Huang–Rhys factor is 48. That makes the band 0.27 eV wide at half its height in the cold, and 0.48 eV at 300 K. The two states' parabolas cross 0.01 eV up, which is the classical barrier to capture without light. Any error in HSE06's gap passes into these energies. One pair of parabolas doesn't describe so long a move, so the phonons' energy, the Huang–Rhys factor and the barrier can't be trusted. By these energies so much of what the capture frees goes to phonons that it would hardly give light, so its peak and width are only for information. In our one test, HSE06 put the emission of C in GaN 0.6 eV too low.", "The charge 0 is stable by only 0.09 eV, which is within this method's error, so it may not be stable at all.", "The remaining notes are on the crystal's structure and ground state.", "Another structure of this formula, one from Alexandria in space group I-42d, lies 17 meV per atom below the crystal."]}, "run_times": {"this_property": ["Our DFT code, r²SCAN single point (4 atoms, 96 k-points): 8 s on 4 vCPUs (Intel Xeon Platinum 8488C).", "Our DFT code, HSE06 single point with band energies (4 atoms, 245 k-points, bands at 1 k-point): 27 s on 16 vCPUs (AMD EPYC).", "Our DFT code, r²SCAN single point with band energies (4 atoms, 245 k-points, bands at 4 k-points): 6 s on 4 vCPUs (AMD EPYC).", "Our DFT code, r²SCAN DFPT Γ-point phonons, permittivity and Born charges with their ground state (4 atoms, 256 k-points, 864-point k-mesh for the density and further k-points of its own for the field's response): 58 s on 4 vCPUs (Intel Xeon 6975P-C).", "pydefect, finite-size charge corrections, 57 runs: 2 to 3 s each on 4 vCPUs (AMD EPYC), summing to 2.0 min.", "Its runs, timed or not, include those on the perfect crystal, and the semilocal search for the defect's structures."]}}